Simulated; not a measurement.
{"formula": "HfNiGa2", "space_group": "Cmcm", "property": "orbital make-up of the electronic states", "method": {"name": "r²SCAN, with Löwdin's projections of the states", "program": "our DFT code", "known_error": "In our tests on 61 crystals, our DFT code and VASP agreed within 0.05 eV on a centre and 1 point on a share nine times in ten, but another choice of orbitals often changes a share by 10 to 60% of itself, and typically moves a centre by 0.1 eV, or by 0.3 for an early metal's d and 0.7 for a metal's p."}, "notes": ["Our DFT code projects the states on free atoms' orbitals, made orthogonal by Löwdin's method, and our own script averages over energy, so counts and shares are approximate.", "A shell's centre is the mean energy of the middle 80% of its filled states, over all its element's atoms, and its marks are the means around their 10% and 90% points. Its count includes its share of the bonds, so a formally empty shell has one too.", "Energies are from the Fermi level, and states are counted down to −12 eV, or −17 for Hf 5d, Ga 4s and Ga 4p. A shell may have gaps between its marks, so its centre is a mean and needn't be a level. Weight in a distant band can pull a mark far out, and the centre too.", "Densities of states are of both spins, and are converged to about 5%, except beside narrow peaks and in dips. Those at the Fermi level are averaged over about 0.1 eV, so beside a steep edge they take in its tail.", "The rest of the states lies in shells that aren't named, such as most elements' outer s, or in no orbital, as between the atoms. Most metals' empty p shells aren't projected on, so their neighbours' counts and shares take in part of that weight.", "These states are calculated without spin–orbit coupling, which would split Hf 5d."], "structure": {"cell": {"a": 4.03, "b": 9.481, "c": 6.275}, "sites": [["Hf", "4c", 0, 0.0755, 0.25], ["Ni", "4c", 0, 0.7925, 0.25], ["Ga", "8f", 0, 0.3672, 0.0499]], "relaxed_in": "r²SCAN", "starting_structure": "a calculated one from the Alexandria database"}, "values": {"filled_shells": {"Hf 5d": {"electrons_per_atom": 3.1, "centre_eV": -2.95, "lower_mark_eV": -7.3, "upper_mark_eV": -0.7}, "Ni 3d": {"electrons_per_atom": 8.8, "centre_eV": -2.63, "lower_mark_eV": -3.9, "upper_mark_eV": -1.5}, "Ga 4s": {"electrons_per_atom": 1.0, "centre_eV": -7.69, "lower_mark_eV": -10.5, "upper_mark_eV": -3.4}, "Ga 4p": {"electrons_per_atom": 2.4, "centre_eV": -4.06, "lower_mark_eV": -8.5, "upper_mark_eV": -1.3}}, "states_at_the_fermi_level_per_eV_per_atom": 0.45, "mean_states_per_eV_per_atom_in_ranges_from_the_fermi_level": {"−1.5 to 0 eV": 0.4, "−0.3 to 0 eV": 0.27, "0 to 0.3 eV": 0.54, "0 to 1.5 eV": 0.5}, "shares_at_the_fermi_level_percent": {"Hf 5d": 44, "Ni 3d": 29, "Ga 4p": 19, "Ga 4s": 4, "the rest": 5}, "states_at_the_fermi_level_per_eV_per_atom_of_its_element": {"Hf 5d": 0.8, "Ni 3d": 0.52, "Ga 4s": 0.032, "Ga 4p": 0.17}}, "ground_state": {"method": "r²SCAN", "program": "our DFT code", "energy_above_hull_meV_per_atom": 0, "magnetic_order": "none"}, "notes_on_the_results": {"notes": ["Within 1.5 eV of the Fermi level the density of states, per eV and atom and averaged over about 0.1 eV, is highest (0.84) at the lower end of that range. Within 1.5 eV of the Fermi level it is lowest (0.17) at −0.40 eV."]}, "run_times": {"this_property": ["Our DFT code, r²SCAN single point with density of states (8 atoms, 600 k-points, 3,564-point k-mesh for the density of states): 34 s on 16 vCPUs (AMD EPYC)."]}}